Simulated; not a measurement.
{"formula": "Mn2Pt9Zn", "space_group": "P4/mmm", "property": "magnetic ground state among collinear orders", "method": {"name": "r²SCAN", "program": "dft", "known_error": "On metals of V to Ni other than oxides and halides in our tests, it told rightly whether a magnet has a net moment or is an antiferromagnet in 82 of 96, made strong magnets' net moments 14% too large on average, and gave moments to 13 of 22 that have no magnetic order. Its competing phases and elements may have used any of our builds. Put on one zero, their energies agreed within 0.13 meV per atom in nine of ten, but about one magnetic run in fifty ended in another state."}, "notes": ["The moments are spins alone, and a site's is that within a sphere whose radius is about 0.4 of its atom's shortest bond.", "A label such as Pt1 counts that element's sites, in the structure's order.", "The values with spin–orbit coupling rest on a further run, with no atom moved and the spins started along c. All the others leave it out.", "The polarisation is averaged over about 0.1 eV.", "Moments that are too large can reverse the polarisation's sign, as they do in iron.", "In our tests r²SCAN made most magnetic metals' net moments too large, a few by over half. A weak moment can be several times too large, and even a large one may not be real."], "caution": "Some of these results are doubtful; see the notes after them.", "structure": {"cell": {"a": 3.908, "c": 11.688}, "sites": [["Mn", "2g", 0, 0, 0.3319], ["Pt", "1c", 0.5, 0.5, 0], ["Pt", "2e", 0, 0.5, 0.5], ["Pt", "2h", 0.5, 0.5, 0.3327], ["Pt", "4i", 0, 0.5, 0.1659], ["Zn", "1a", 0, 0, 0]], "relaxed_in": "r²SCAN", "starting_structure": "a calculated one from the Alexandria database"}, "values": {"magnetic_order": "ferromagnetic", "kind_of_order_is_decided_in_this_method": true, "net_moment_μB_per_formula_unit": 8.97, "magnetisation_T": 0.59, "site_moments_μB": {"Mn": 4.05, "Pt1": -0.03, "Pt2": 0.2, "Pt3": 0.18, "Pt4": 0.07}, "spin_polarisation_at_fermi_level_percent": 15, "with_spin_orbit": {"sizes_of_spin_moments_μB": {"Mn": 4.03, "Pt": {"from": 0.03, "to": 0.15}}, "net_spin_moment_μB_per_formula_unit": 8.54}, "without_it_on_the_same_k_points": {"sizes_of_spin_moments_μB": {"Mn": 4.05, "Pt": {"from": 0.03, "to": 0.15}}, "net_spin_moment_μB_per_formula_unit": 8.56}, "list_of_orders": [{"order": "parallel spins", "energy_meV_per_magnetic_atom": 0}, {"order": "spins opposed in none of the Mn–Mn pairs at 3.91 Å, none at 5.54 Å and all at 7.74 Å", "energy_meV_per_magnetic_atom": 12.4}, {"order": "spins opposed in 1/5 of the Mn–Mn pairs at 3.91 Å, 3/8 at 5.54 Å and none at 7.74 Å", "energy_meV_per_magnetic_atom": 25}, {"order": "spins opposed in 1/5 of the Mn–Mn pairs at 3.91 Å, half at 5.54 Å and none at 7.74 Å", "energy_meV_per_magnetic_atom": 31}, {"order": "spins opposed in all of the Mn–Mn pairs at 3.91 Å, none at 5.54 Å and none at 7.74 Å", "energy_meV_per_magnetic_atom": 160}]}, "ground_state": {"method": "r²SCAN", "program": "dft", "energy_above_hull_meV_per_atom": 0}, "notes_on_the_results": {"notes": ["By their coarse meshes of k-points, the list's energies can be several meV off.", "This is the lowest state found from 13 collinear starts. The list's distances and energies, per Mn, are from rougher runs with fewer k-points, on the structure relaxed from parallel spins. With the two compared states relaxed and with the full k-points, the best other state lies 6.8 meV per Mn higher. The list leaves out further states, from +36 up."]}}